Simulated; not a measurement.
{"formula": "Cs2Cu(SeO4)2·4H2O", "space_group": "P2_1/c", "property": "refractive index and optical absorption", "method": {"name": "r²SCAN by independent particles, moved to HSE06's gap, without excitons, local fields, phonons or spin–orbit coupling", "program": "dft", "known_error": "We have no test on magnets, and in our tests on 54 other crystals with direct gaps over 1.2 eV, it missed the refractive index measured below the gap by 3% on average."}, "notes": ["The onsets share the error of HSE06's gap. In our tests on nine magnetic oxides of copper, HSE06's gap was always wider than the measured one, by 1.4 eV on average.", "The remaining notes are on the crystal's structure and ground state.", "r²SCAN can choose the wrong magnetic order, or give one to a crystal that really has none."], "caution": "Some of these results are doubtful; see the notes after them.", "values": {"refractive_index_at_long_wavelengths": 1.54, "electronic_permittivity": 2.38, "refractive_index_at_589_nm": 1.55, "refractive_index_at_589_nm_by_polarisation": {"at 32° from a": 1.54, "along b": 1.55, "at 12° from c": 1.57}, "birefringence_at_long_wavelengths": 0.021, "birefringence_at_589_nm": 0.022, "abbe_number": 73, "onset_of_direct_absorption_at_1_per_μm_eV": 4.81, "onset_above_band_gap_eV": 0.13, "onset_of_direct_absorption_at_10_per_μm_eV": 6.25, "direct_absorption_at_589_nm_per_μm": 0, "efficiency_of_an_ideal_solar_cell_0.5_μm_thick_by_direct_absorption_percent": 0.0}, "structure": {"cell": {"a": 7.483, "b": 7.944, "c": 11.983, "beta": 110.22}, "sites": [["Cs", "4e", 0.2885, 0.1196, 0.7435], ["Cu", "2a", 0, 0, 0], ["H", "4e", 0.1681, 0.1474, 0.4338], ["H", "4e", 0.1845, 0.549, 0.7192], ["H", "4e", 0.2646, 0.6603, 0.6347], ["H", "4e", 0.3204, 0.2315, 0.015], ["Se", "4e", 0.2643, 0.7133, 0.9308], ["O", "4e", 0.1019, 0.633, 0.3971], ["O", "4e", 0.1582, 0.5462, 0.8542], ["O", "4e", 0.184, 0.2412, 0.9705], ["O", "4e", 0.2157, 0.5477, 0.6452], ["O", "4e", 0.3391, 0.6743, 0.0744], ["O", "4e", 0.4372, 0.7257, 0.3858]], "relaxed_in": "r²SCAN", "starting_structure": "a measured one from the Crystallography Open Database"}, "ground_state": {"method": "r²SCAN", "program": "dft", "energy_above_hull_meV_per_atom": 0, "magnetic_order": "ferromagnetic", "kind_of_order_is_decided_in_this_method": false}, "notes_on_the_results": {"notes": ["Every transition is moved up by 3.05 eV, which makes the least direct gap 4.81 eV, as in HSE06. The band gap in HSE06 is 4.68 eV, and without a phonon or the flip of a spin nothing is absorbed between the two.", "The transition across r²SCAN's least direct gap, at Γ, is forbidden or nearly so: its Kane energy 2|p|²/m is under 0.01 eV. No transition at that point up to 3.0 eV higher has a mean Kane energy of 1 eV.", "Some polarisation reaches 1 per μm at 4.81 eV, but from 4.92 to 6.02 eV none does, and only at 6.98 eV do they all. The first polarisation lies along b and the last nearly perpendicular to the bc plane, 90° apart. In between, the strongest absorption falls back to 0.00 per μm, at 5.08 eV.", "Up to 12 eV, the mean ε₂, smoothed by 0.1 eV, has peaks of 0.54 at 6.3 eV, 0.49 at 7.2 eV, 0.42 at 7.9 eV and 1.9 at 10.2 eV.", "The shift exceeds the gap that it corrects, so the strength of the absorption near the edge is uncertain. Where that absorption is strong, the index is uncertain too, even at long wavelengths. In a magnet one shift for all transitions is crude, and those within an ion's own shell, which colour many such crystals, are missing.", "A weaker band lies below the main absorption, and the onset at 1 per μm may be either's.", "The remaining notes are on the crystal's structure and ground state.", "The magnetic order is undecided, since the lowest states are too close to rank with confidence. The spins lie 7.2 Å or more apart and hardly couple, so they would be paramagnetic at all but the lowest temperatures.", "Without a U, the gap in r²SCAN of a compound with moments on an open d shell can be several times too narrow."]}, "run_times": {"this_property": ["HSE06 single point with band energies (50 atoms, 12 k-points, bands at 7 k-points, spin-polarised): 57 s on 32 vCPUs (AMD EPYC).", "r²SCAN single point with independent-particle optics (50 atoms, 80 k-points, 295 bands, k·p interpolation between the k-points, spin-polarised): 3.2 min on 16 vCPUs (AMD EPYC).", "r²SCAN single point with independent-particle optics (50 atoms, 80 k-points, 1 k-point for the optics, 70 empty bands, spin-polarised): 2.5 min on 16 vCPUs (AMD EPYC).", "Together these used 2.0 vCPU-hours."]}}